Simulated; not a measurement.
{"formula": "SrAlGeH", "space_group": "P3m1", "property": "refractive index and optical absorption", "method": {"name": "r²SCAN by independent particles, moved to HSE06's gap, without excitons, local fields, phonons or spin–orbit coupling", "program": "dft", "known_error": "In our tests on 54 crystals with direct gaps over 1.2 eV, it missed the refractive index measured below the gap by 3% on average, while Abbe numbers were about a quarter too high, and absorption near the edge was often only half the measured."}, "notes": ["The onsets share the error of HSE06's gap. In our tests on 150 semiconductors to which it gave 1 to 4 eV, HSE06 missed the measured gap by 0.3 eV on average, and was up to about 1 eV too narrow in ionic ones."], "caution": "Some of these results are doubtful; see the notes after them.", "values": {"refractive_index_at_long_wavelengths": 3.33, "electronic_permittivity": 11.1, "refractive_index_at_589_nm": 4.17, "refractive_index_at_589_nm_by_polarisation": {"across c": 4.35, "along c": 3.79}, "birefringence_at_long_wavelengths": 0.345, "birefringence_at_589_nm": 0.561, "abbe_number": null, "onset_of_direct_absorption_at_1_per_μm_eV": 1.78, "onset_above_band_gap_eV": 0.56, "onset_of_direct_absorption_at_10_per_μm_eV": 2.3, "direct_absorption_at_589_nm_per_μm": 7.5, "efficiency_of_an_ideal_solar_cell_0.5_μm_thick_by_direct_absorption_percent": 16.8}, "structure": {"cell": {"a": 4.24, "c": 4.99}, "sites": [["Sr", "1a", 0, 0, 0], ["Al", "1b", "1/3", "2/3", 0.4578], ["Ge", "1c", "2/3", "1/3", 0.5601], ["H", "1b", "1/3", "2/3", 0.1111]], "relaxed_in": "r²SCAN", "starting_structure": "a calculated one from the Materials Project"}, "ground_state": {"method": "r²SCAN", "program": "dft", "energy_above_hull_meV_per_atom": 0, "magnetic_order": "none"}, "notes_on_the_results": {"notes": ["Every transition is moved up by 0.20 eV, which makes the least direct gap 1.78 eV, as in HSE06. The band gap in HSE06 is 1.22 eV, and without phonons nothing is absorbed between the two.", "The transition across r²SCAN's least direct gap, at M, is allowed: its Kane energy 2|p|²/m is 1.45 eV, as a mean over polarisations (1.1 across c and 2.2 along c).", "Up to 9 eV, the mean ε₂, smoothed, has a peak of 23 at 3.5 eV.", "Light of 589 nm lies above the direct gap, so the index there is the real part of a complex one, which we haven't tested and which can change fast with the wavelength. The mean index rises by 0.7564 from 656 to 486 nm, for an Abbe number of 4.2, which doesn't count, since the crystal absorbs at or near those wavelengths.", "Sunlight (AM1.5G) offers 39.2 mA/cm² above the band gap of 1.22 eV, of which a film 500 nm thick on a mirror, with no reflection at its front, absorbs 20.2 by direct transitions. With only the radiative loss of a perfect absorber with that gap, a film's efficiency would be 16.8%. With so indirect a gap a real film also absorbs with a phonon's help, as silicon does, and could be far more efficient.", "Spin–orbit coupling, which is left out, narrows the band gap by 0.05 eV, and may move the onsets by as much.", "The remaining notes are on the crystal's structure and ground state.", "At its size, the gap in r²SCAN is typically 20 to 40% too narrow, by our tests, and can be under half the real one."]}, "run_times": {"this_property": ["HSE06 single point with band energies (4 atoms, 243 k-points, bands at 3 k-points): 11 s on 16 vCPUs (AMD EPYC).", "r²SCAN single point with independent-particle optics, 2 runs (4 atoms, 288 k-points): 6 s (1 k-point for the optics, 13 empty bands) and 42 s (21 empty bands) on 4 vCPUs (AMD EPYC).", "Together these used 6.1 vCPU-minutes."]}}